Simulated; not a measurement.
{"formula": "ZrS2", "space_group": "P-3m1", "property": "the optical frequencies, with the atoms that move in each", "method": {"name": "lattice dynamics at Γ, starting from the crystal as relaxed in rVV10", "program": "VASP 6.6.1", "run_in": "rVV10", "as_run": ["VASP calculated the vibrations at Γ from displacements in rVV10, for the relaxed crystal."], "in_general": "The harmonic frequencies at the zone centre of the primitive cell are calculated in the ground state's own method and magnetic order, for a metal or an insulator. They leave out the longitudinal shift, anharmonicity and the rest of the zone, so they can't show that a crystal is stable. Against 15 or more crystals' measurements, r²SCAN's and HSE06's highest frequency was typically 2 or 3% off, more if soft. Our DFT code gives the force constants, or VASP the forces on displaced atoms, from which our own scripts take them. The scripts impose the crystal's symmetry and the acoustic sum rule, and find the modes."}, "notes": ["VASP calculated the vibrations at Γ from displacements in rVV10, for the relaxed crystal."], "values": {"lowest_optical_vibration_at_Γ_in_cm⁻¹": 143, "highest_vibration_at_Γ_without_the_longitudinal_shift_in_cm⁻¹": 311}, "structure": {"cell": {"a": 3.705, "c": 5.823}, "sites": [["Zr", "1a", 0, 0, 0], ["S", "2d", "1/3", "2/3", 0.2507]], "relaxed_in": "rVV10", "starting_structure": "a calculated one from the Materials Project"}, "notes_on_the_results": {"notes": ["Optical vibrations at Γ in cm⁻¹, each with the element that has the largest share of its kinetic energy: 143 (×2, 59% S), 242 (×2, 100% S), 309 (59% S), 311 (100% S). In a polar crystal these are the transverse frequencies.", "Each element's frequency in cm⁻¹, if one of its atoms moved in every primitive cell, all in step, with the other atoms held, as a root mean square over sites and directions: Zr 137 and S 221. That leaves out the forces between an atom and its own copies, the nearest 3.7 Å away, so an atom that moved alone could be far faster. The root mean square of all the frequencies at Γ, with the three acoustic ones as zero, is 197 cm⁻¹."]}, "run_times": {"this_calculation": ["VASP, rVV10 forces in one displaced cell for Γ phonons, 4 runs (3 atoms, 450 k-points): 54 to 74 s each on 16 vCPUs, summing to 4.2 min."]}}